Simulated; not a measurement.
{"step": "CH3OH* → CH3* + OH*", "covered_by": "(Cp)*, 3 in the cell, or 1.8 a nm²", "abbreviations": {"Cp": "cyclopentadienyl, C5H5"}, "face": "Ru(10-15)", "about": "Part of a network of reactions for the thermal atomic layer deposition of Ru on itself. The slab was cut from the crystal at rev-vdW-DF2's lattice (a = 2.711, c = 4.276 Å), and is 7.2 Å thick, with its lowest 50% of atoms held. It has narrow (0001) terraces, between steps of both close-packed sorts. In rev-vdW-DF2's tests of this slab with Cl, CO and an adatom, a finer k-mesh than the energies' moved an energy of adsorption by up to 0.01 eV (0.6%), a wider cell (where the site was the same) by 0.01 eV (0.6%), and more held layers by 0.13 eV (7.0%), where the percentages are of those energies' mean size.", "method": "Plane-wave PAW DFT in our DFT code. rev-vdW-DF2 made the structures and vibrations, from starts that learned potentials proposed, and r²SCAN+rVV10, optB88-vdW and RPBE are single points on those structures. optB88-vdW is close kin to rev-vdW-DF2, so their agreement shows little. RPBE has no dispersion, so it binds large fragments too weakly, to the slab and to each other. A star marks what is adsorbed. Energies are electronic, with no zero-point energy unless they say so. PET-MAD ran with D3 dispersion. The slab is Ru100, with its lowest 50 atoms held, in a cell of 1.69 nm² by 25 Å, with a dipole correction. Its k-mesh is 2×2 shifted for structures and 2×2 shifted for energies, which are extrapolated from a Gaussian smearing of 0.2 eV. Each energy had a search for lower electronic states. rev-vdW-DF2's also tested for a magnet, and the other methods have spin only where it found one. In a bond or a structure the slab's atoms are marked (s) and the layer's (l), and z is from the slab's highest atom under the layer alone. Atoms count as bonded within 1.22 times the sum of their covalent radii plus 0.1 Å, and hollows of different stacking aren't told apart. Wavenumbers are with the slab held still, so by the reduced mass the stretch of a bond to one of its atoms is too low, by up to about half where that atom is much the lighter. The layer is held still too, so the stretch of a heavy atom's bond to one of its light atoms can be several times too low. The layer's copies are spectators, and whatever the equation names is added to them. Every structure has that same count, which stay whole on the slab but are arranged anew, and its energy is taken against the layer alone, as its own search arranged it, which needn't be the lowest way. What is added can squeeze the spectators into the rest of a small cell, which can cost more than on a wide face at this coverage. Only a metal atom that is added, bare or in a complex, may bond to spectators, and not if one of its ligands is their like. Any other bond to one counts as another species, and so as another step. Whether such a layer would form, or last at a process's temperature, isn't tested here. Each reactant and product is at its lowest found, in a cell of its own with the whole layer.", "the_layer_alone_in_rev-vdW-DF2": {"copies_by_their_bonds": {"C to 1 Ru (×4); C to 2 Ru": 2, "C to 1 Ru (×5)": 1}}, "search": "The learned potential PET-MAD began 18 scans and 40 guesses with the bonds half made, tried tops in 112 further arrangements of the spectators, and refined the lowest. DFT tried 2 of its lowest paths, and a lower one may exist. Moves between sites, of the spectators too, are taken to be faster than the step.", "known_errors": ["Against 15 barriers of small molecules on Ru, Rh, Ir and NiAl, derived from measurements (three are those of functionals that match molecular beams, one of them RPBE), the mean absolute error was 0.41 eV (46% of the mean size) in rev-vdW-DF2, 0.50 (55%) in r²SCAN+rVV10, 0.35 (39%) in optB88-vdW and 0.16 (18%) in RPBE. On average rev-vdW-DF2 put the 7 from the gas 0.56 eV (77%) too low, the 5 splittings on the surface 0.29 eV (31%) too low and the 3 recombinations 0.28 eV (22%) too high. In rev-vdW-DF2, 29 differences between them of over 0.2 eV (0.87 on average) were 58% off, and 86% had the right sign. So rev-vdW-DF2 missed our pass mark (0.2 eV and 25%, with differences under 50% off and 85% right in sign). RPBE met it. Trends between faces are barely tested. No measured case had a halogen, a precursor or a large ligand, or was on Mo or a silicide.", "That check is of clean faces. Among spectators only two values were checked, water's binding among O on Ru and CO's barrier to burning among O on Rh (with 0.44 of a layer, against the measured 0.5), and the mean absolute error was 0.18 eV (20% of the mean size) in rev-vdW-DF2, 0.33 (37%) in r²SCAN+rVV10, 0.18 (21%) in optB88-vdW and 0.27 (30%) in RPBE. These are too few for a pass.", "A lower arrangement may exist. A fragment that is no step's reactant has seldom had such a start.", "Of 161 random states and tops on covered faces, a search twice as long from another seed found one lower by over 0.1 eV for 29 (18%), by 1.12 eV at most, and only a higher one for 25. It found one for 1 of the 2 that had none.", "In 14 random cases with no spin in the narrower cells, VASP's r²SCAN+rVV10 gave the saddles' heights over their two ends within 0.008 eV of this program's on average (1.0% of their mean size), and 0.04 eV at worst."], "outcome": "The top is a saddle that was converged on DFT's forces, with a negative curvature along its mode. DFT relaxations from its two sides gave the structures before and after it. Those could stop at 0.05 eV/Å, so either may be a shelf and no true minimum.", "top_above_the_reactants_eV": {"covered": {"rev-vdW-DF2": 1.44, "r²SCAN+rVV10": 1.49, "optB88-vdW": 1.41, "RPBE": 1.6, "range": "0.19 eV, 13% of their mean size (0.08 eV without RPBE)"}, "clean": {"rev-vdW-DF2": 1.18, "r²SCAN+rVV10": 1.24, "optB88-vdW": 1.22, "RPBE": 1.31}}, "top_above_the_free_molecule_eV": {"covered": {"rev-vdW-DF2": 0.62, "r²SCAN+rVV10": 0.57, "optB88-vdW": 0.55, "RPBE": 1.45, "range": "0.90 eV, 113% of their mean size (0.07 eV without RPBE)", "signs": "agree"}, "clean": {"rev-vdW-DF2": 0.16, "r²SCAN+rVV10": 0.04, "optB88-vdW": 0.18, "RPBE": 0.9}}, "top_above_the_products_eV": {"covered": {"rev-vdW-DF2": 3.12, "r²SCAN+rVV10": 3.34, "optB88-vdW": 2.96, "RPBE": 2.89, "range": "0.45 eV, 15% of their mean size (0.38 eV without RPBE)"}, "clean": {"rev-vdW-DF2": 2.53, "r²SCAN+rVV10": 2.73, "optB88-vdW": 2.53, "RPBE": 2.58}}, "reaction_energy_eV": {"covered": {"rev-vdW-DF2": -1.68, "r²SCAN+rVV10": -1.85, "optB88-vdW": -1.55, "RPBE": -1.29, "range": "0.56 eV, 35% of their mean size (0.30 eV without RPBE)", "signs": "agree"}, "clean": {"rev-vdW-DF2": -1.35, "r²SCAN+rVV10": -1.49, "optB88-vdW": -1.31, "RPBE": -1.27}}, "rise_of_the_top_from_the_clean_face_eV": {"rev-vdW-DF2": 0.46, "r²SCAN+rVV10": 0.53, "optB88-vdW": 0.37, "RPBE": 0.55, "range": "0.18 eV, 38% of their mean size (0.16 eV without RPBE)", "signs": "agree"}, "rates": {"about": "By transition-state theory, at kT/h over the highest in free energy of the top and the two sides, with no tunnelling, diffusion or count of equivalent paths. Where two fragments meet, a constant is per site, and is to be multiplied by both coverages. The adsorbate's atoms vibrate harmonically on a rigid slab, with imaginary modes and those under 50 cm⁻¹ raised to that, which understates the entropy of what is loosely bound. They leave out the layer's own vibrations and the entropy of its arrangements.", "°C": [200, 300, 400], "forward": {"rev-vdW-DF2_zero_point_change_to_the_top_eV": -0.11, "rev-vdW-DF2_prefactor_over_the_top_at_300_°C_per_s": "1.3e+12", "log10_rate_constant_per_s": {"rev-vdW-DF2": [-2.1, 0.4, 2.2], "r²SCAN+rVV10": [-2.7, -0.1, 1.8], "optB88-vdW": [-1.8, 0.6, 2.4], "RPBE": [-3.8, -1.0, 1.0], "range": [2.0, 1.6, 1.4], "range_without_RPBE": [0.9, 0.7, 0.6]}}, "backward": {"rev-vdW-DF2_zero_point_change_to_the_top_eV": 0.03, "rev-vdW-DF2_prefactor_over_the_top_at_300_°C_per_s": "3.8e+12", "log10_rate_constant_per_s": {"rev-vdW-DF2": [-20.9, -15.1, -11.0], "r²SCAN+rVV10": [-23.3, -17.0, -12.6], "optB88-vdW": [-19.3, -13.7, -9.8], "RPBE": [-18.4, -13.0, -9.2], "range": [4.9, 4.0, 3.4], "range_without_RPBE": [4.0, 3.3, 2.8]}}, "from_the_gas": {"about": "Of an ideal gas that is trapped at every collision, and then either leaves or takes this step, on 15 sites a nm². It assumes a free way to where the path begins, which may be a ready hole in the layer, so the real chance may be orders of magnitude lower.", "collisions_per_site_and_s_at_10_Pa": [14000.0, 13000.0, 12000.0], "log10_chance_per_collision_if_the_way_in_is_free": {"rev-vdW-DF2": [-10.0, -8.9, -8.0], "r²SCAN+rVV10": [-9.4, -8.3, -7.6], "optB88-vdW": [-9.2, -8.2, -7.4], "RPBE": [-18.8, -16.1, -14.2], "range": [9.6, 7.9, 6.8], "range_without_RPBE": [0.8, 0.7, 0.6]}}}, "in_rev-vdW-DF2": {"apart": {"CH3OH*": "O to 1 Ru", "CH3*": "C to 2 Ru; H to 1 Ru", "OH*": "O to 2 Ru"}, "along_the_path": {"before": {"eV_against_the_top_on_the_structures_mesh": -1.34, "parting_C1–O5_Å": 1.45, "bonded": "O to 1 Ru"}, "top": {"eV_against_the_top_on_the_structures_mesh": 0.0, "parting_C1–O5_Å": 1.96, "bonded": "C to 1 Ru; H to 1 Ru; O to 1 Ru"}, "after": {"eV_against_the_top_on_the_structures_mesh": -2.02, "parting_C1–O5_Å": 3.67, "bonded": "C to 3 Ru; O to 1 Ru"}}, "at_the_top": {"bonds_to_the_slab_Å": {"C1–Ru(s)": [2.51], "H4–Ru(s)": [1.96], "O5–Ru(s)": [2.08]}, "own_bonds_Å": {"C1–H2": 1.08, "C1–H3": 1.09, "C1–H4": 1.11, "O5–H6": 0.98}, "bader_charge_e": -0.27, "bader_charges_e": {"C1": -0.04, "H2": 0.09, "H3": 0.05, "H4": 0.05, "O5": -0.94, "H6": 0.52}, "work_function_eV": {"the_layer_alone": 3.99, "with_it": 3.96}, "wavenumbers_cm-1": "587i 104 126 174 237 324 350 536 737 811 922 1011 1290 1355 2660 3043 3155 3551", "to_the_nearest_spectators_Å": ["H4–H(l) 2.32", "H6–H(l) 2.43", "H2–H(l) 3.13"], "structure_Å": "C1 0.00 0.00 1.44; H2 0.78 -0.67 1.11; H3 -0.53 -0.24 2.36; H4 -0.44 0.83 0.83; O5 1.40 1.31 1.83; H6 0.85 2.09 2.08; Ru(s) -0.96 0.02 -0.89; Ru(s) 2.35 1.83 0.06; H(l) -2.08 1.58 2.29; H(l) 2.20 4.08 2.44; H(l) 0.55 -3.60 2.19"}}, "notes": ["Some of the clean face's values are from a cell of another width."], "run_times": ["a search for a fragment's layers with the learned potential PET-MAD (200 atoms): 5,025 s on 16 vCPUs (AMD EPYC).", "anneals by molecular dynamics, and relaxations with a learned potential, and not DFT (130 atoms): 131 s on one shared H100.", "relaxations with a learned potential, and not DFT (130 atoms): 1 s on one shared H100.", "rev-vdW-DF2 relaxation of a slab in our DFT code, 4 runs (130 atoms): 871 to 1,435 s each on 16 vCPUs (AMD EPYC).", "rev-vdW-DF2 single point on a slab in our DFT code, with a search for lower electronic states, 3 runs (130 to 136 atoms): 138 to 855 s each on 16 vCPUs (AMD EPYC, Intel Xeon).", "a search for a fragment's poses with the learned potential PET-MAD (106 atoms): 294 s on 16 vCPUs (Intel Xeon).", "a search for a step's saddles with the learned potential PET-MAD, 2 runs (106 to 136 atoms): 3,704 to 4,712 s each on 16 vCPUs (Intel Xeon).", "a search for a fragment's poses among spectators with the learned potential PET-MAD (136 atoms): 1,148 s on 16 vCPUs (Intel Xeon).", "rev-vdW-DF2 search for a saddle and its ends in our DFT code, with the learned potential PET-MAD choosing the steps (136 atoms): 8,227 s on 16 vCPUs (AMD EPYC).", "r²SCAN+rVV10 single point on a slab in our DFT code, with a search for lower electronic states, 2 runs (130 to 136 atoms): 363 to 837 s each on 16 vCPUs (AMD EPYC, Intel Xeon).", "optB88-vdW single point on a slab in our DFT code, with a search for lower electronic states, 2 runs (130 to 136 atoms): 110 to 119 s each on 16 vCPUs (AMD EPYC, Intel Xeon).", "RPBE single point on a slab in our DFT code, with a search for lower electronic states, 2 runs (130 to 136 atoms): 73 to 96 s each on 16 vCPUs (AMD EPYC, Intel Xeon).", "rev-vdW-DF2 force constants of an adsorbate by finite differences in our DFT code (136 atoms): 1,249 s on 16 vCPUs (AMD EPYC)."]}